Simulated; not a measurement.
{"formula": "GeSi", "crystal": "ordered SiGe", "space_group": "F-43m", "property": "how much a point defect lowers the lattice thermal conductivity", "of": {"defect": "Y on Ge's site", "site": "4a (0, 0, 0)", "charge": -1, "unpaired_electrons": 0, "masses_amu": {"Y": 88.9, "Ge": 72.6}, "1e20_per_cm3_as_percent_of_the_atoms": 0.21}, "method": {"programs": "VASP 6.6.1, with our own scripts for the relaxations and force constants", "steps": ["The defect's spin and starting structure were taken from a separate search of ours in VASP, among several structures. By that search's energies in r²SCAN, set against HSE06's band edges, this is its stable charge for Fermi levels from 0.32 to 1.09 eV above the valence-band top, in a gap of 1.09 eV.", "The aim was to relax it in r²SCAN in supercells of 64 and 216 sites, and in HSE06 and PBEsol in 64, in a uniform background charge, and to take its force constants from moving the nearby atoms by ±0.02 Å, for its scattering of phonons. The runs have a cutoff of 420 eV and one k-point, away from Γ, but for r²SCAN's relaxation in the small supercell, which has 4 symmetric ones."], "sites_in_the_supercells": {"small": 64, "large": 216}}, "no_result": "Its force constants in r²SCAN, in the small supercell, leave one distortion unstable, but relaxing along that gained under 1 meV. So either its well is too flat for these force constants to resolve, or the single k-point has softened it, and no harmonic scattering rates can be given.", "structure": {"host": {"cell_in_Å": {"r²SCAN": {"a": 5.553}, "HSE06": {"a": 5.546}, "PBEsol": {"a": 5.56}}, "sites_in_r²SCAN": [["Ge", "4a", 0.0, 0.0, 0.0], ["Si", "4c", 0.25, 0.25, 0.25]], "starting_structure": "a calculated one from the Materials Project"}}, "notes": ["VASP prints its BRMIX warning once in a charged cell's first, rough run, since that starts from neutral atoms' density. That one is harmless."], "run_times": ["r²SCAN relaxation in VASP, 2 runs (64 atoms): 533 to 644 s each on 32 vCPUs (AMD EPYC).", "r²SCAN relaxation in VASP, 2 runs (64 atoms): 55 to 57 s each on 16 vCPUs (AMD EPYC, Intel Xeon).", "r²SCAN force constants in VASP (64 atoms): 904 s on 16 vCPUs (AMD EPYC).", "the change in the force constants, and the supercell's stability: 1 s on 4 vCPUs (Intel Xeon)."]}